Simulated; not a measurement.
{"material": "amorphous Ga₀.₆Si₀.₄O₁.₇ on 4H-SiC", "family": "amorphous insulators on GaN and silicon carbide", "design": {"channel": "4H-SiC", "host": "Ga", "guest": "Si", "share": 0.4, "nitrogen": 0}, "what": "band alignment of amorphous Ga₀.₆Si₀.₄O₁.₇ on 4H-SiC(0001)", "method": "The line-up is the mean of 10 stacks in r²SCAN, and the insulator's edges are the median of 6 vibrating cells in dielectric-dependent PBE0. All were quenched with the learned potential PET-MAD. The channel's edges are HSE06's, with spin–orbit coupling. The code is our DFT code, but for the channel's lattice and spin–orbit shift and the permittivity, which are VASP's. The interfaces are abrupt, with no interlayer. A stack has a gap if r²SCAN gives it over 0.3 eV at its one k-point. The others are averaged in, and the barriers are unsound if they are the majority. The optical permittivity is from r²SCAN in VASP.", "check_against_measurements": {"summary": "Barriers for holes were compared with 18 photoemission values from three groups, mostly of simple oxides on GaN. A change of insulator within one group's values was 0.63 eV off, against 1.03 eV for predicting no change, but among the metal oxides alone it was hardly better than predicting no change. Barriers for electrons failed the same check (1.6 eV off, no better than no change), and oxynitrides, the interface's own dipole and the other properties are unchecked.", "properties": {"barrier for holes": {"bar": "missed, with an error in a change of 0.63 eV, where 0.5 was allowed and predicting no change gives 1.03", "least_change_taken_as_resolved": "0.65 eV"}}, "failed": {"barrier for electrons": "an error in a change of 1.63 eV, against a bar of 0.50 and 1.60 for predicting no change"}}, "known_limit": "Against 12 measured cases on GaN and SiC, ten of this method's conduction edges were within about 0.8 eV, as often high as low. MgO's was about 3 eV too low, and that of an oxide of Al and Ti 1.5 eV too high. So a change in the barrier for electrons between insulators was no better than predicting none.", "caveats": ["By our own rule, a cell is partly crystallised if its cations' strongest Bragg peak is over half a perfect crystal's. Glassy ones have 0.15 to 0.4 of it, and some lie between.", "The hybrid's gaps of these glasses can miss those of real films by about 2 eV either way. Silica's is 9.9 eV against a measured 8.9 (Afanas'ev and Stesmans, 2000), and MgO's barriers on GaN are 2.3 eV for holes and 0.1 for electrons, against a measured 1.2 and 2.8 (Supardan and colleagues, 2019)."], "percent_of_stacks_with_a_gap": 100.0, "channel_gap_ev": 3.137, "values": {"electron_barrier_ev": -0.105, "hole_barrier_ev": 3.354, "insulator_gap_ev": 6.387, "density_g_cm3": 3.469, "optical_permittivity": 2.606}, "standard_errors_of_sampling": {"electron_barrier_ev": 0.182, "hole_barrier_ev": 0.18, "insulator_gap_ev": 0.106, "density_g_cm3": 0.038, "optical_permittivity": 0.022}, "partly_crystallised_but_counted_with_the_rest": {"stacks": "0 of 10", "cells_of_the_glass": "0 of 6"}, "definitions": "The barrier for holes is the channel's valence edge less the insulator's, and that for electrons is the insulator's conduction edge less the channel's. By our own rule, the glass's valence edge passes over one filled level for every 20 anions, which in oxides usually puts it 0.2 to 0.7 eV under the highest, and with nitrogen can put it further. Its conduction edge passes over up to as many empty levels that are spread over fewer than ten atoms.", "run_times": ["r²SCAN and HSE06 on the channel's crystal in our DFT code (8 atoms): 8 s on 16 vCPUs (Intel Xeon).", "melt, quench and vibrations of the glass with PET-MAD, 6 runs (116 atoms): 2,761 to 3,453 s each on 4 vCPUs (AMD EPYC).", "r²SCAN relaxation of the glass in our DFT code, 6 runs (116 atoms): 217 to 787 s each on 16 vCPUs (AMD EPYC, Intel Xeon).", "levels of the glass in our DFT code, once with HSE06 and twice with dielectric-dependent PBE0, 6 runs (116 atoms): 516 to 884 s each on 16 vCPUs (AMD EPYC, Intel Xeon).", "melt and quench of the insulator on the channel with PET-MAD, 10 runs (288 atoms): 755 to 1,846 s each on 16 vCPUs (AMD EPYC, Intel Xeon).", "r²SCAN relaxation of the stack in our DFT code, 10 runs (384 atoms): 167 to 517 s each on 16 vCPUs (AMD EPYC, Intel Xeon)."]}